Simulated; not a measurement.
{"formula": "V2WO6", "space_group": "P4_2/mnm", "property": "surface energy and band edges", "of": {"face": "(0 0 1)", "termination": "VO2, with WO2 at 1.45 Å beneath it as cut"}, "method": {"name": "r²SCAN+U (U = 1 eV on V and 3 eV on W) on a slab, with HSE06 for the band edges that are marked so", "program": "dft", "known_error": "Magnets with a gap are untested, and on ten faces of other crystals ionisation energies were on average 0.8 eV too low in r²SCAN and 0.4 eV off in HSE06, and up to 1.7 and 1.1 too low. No slab in those tests had a U."}, "notes": ["The slab was started in the crystal's magnetic order, and no other was tried at the face.", "The moments are sizes, for each element's outermost atoms, however deep those lie. Each is within a sphere whose radius is about 0.4 of its atom's shortest bond, so a change in that bond at the face changes the value by that alone.", "The cut breaks 18.7 V–O (2.03 Å) bonds per nm², for the two new faces together.", "The slab is bare and stoichiometric. A learned potential (PET-OMat) chose its cut and starting positions, from which r²SCAN+U relaxed it, with its middle held. A reconstruction may have been missed.", "The values leave out spin–orbit coupling.", "The remaining notes are on the crystal's structure and ground state.", "In our tests on oxides, the gap in r²SCAN with a U missed measured ones by 0.5 eV on average, and was about as often too wide as too narrow.", "r²SCAN+U can choose the wrong magnetic order, or give one to a crystal that really has none."], "caution": "Some of these results are doubtful; see the notes after them.", "values": {"surface_energy_J_per_m2": 1.43, "ionisation_energy_eV": 4.14, "electron_affinity_eV": 3.16, "ionisation_energy_hse06_eV": 4.79, "electron_affinity_hse06_eV": 2.59, "gap_at_face_eV": 0.98, "tensile_surface_stress_averaged_over_directions_N_per_m": 0.1, "outer_atoms_move_out_from_slab_middle_A": {"O": -0.03, "V": -0.23}, "moment_within_spheres_of_topmost_atoms_μB": {"V": 1.33}, "their_moment_within_spheres_in_the_crystal_μB": {"V": 1.51}}, "structure": {"cell": {"a": 4.627, "c": 8.962}, "sites": [["V", "4e", 0, 0, 0.3346], ["W", "2a", 0, 0, 0], ["O", "4f", 0.2924, 0.2924, 0], ["O", "8j", 0.3025, 0.3025, 0.3408]], "relaxed_in": "r²SCAN+U (U = 1 eV on V and 3 eV on W)", "starting_structure": "a measured one from the Crystallography Open Database", "slab": {"atoms": 54, "thickness_A": 26.9, "surface_cell": {"a": 4.63, "b": 4.63, "gamma": 90.0}}}, "ground_state": {"method": "r²SCAN+U", "program": "dft", "energy_above_hull_meV_per_atom": 0, "magnetic_order": "antiferromagnetic"}, "notes_on_the_results": {"notes": ["The gap at the face isn't converged with thickness: a thinner slab's is at most 0.35 eV.", "In HSE06 the crystal and the slab may have their open shells in different states, so its band edges are less sure.", "In the slab's middle, the orbitals that have a U started from the crystal's own filling. Near its faces they went on from a thinner slab's, which had started from that too. The free atoms were slightly shaken. Some or all of the outer V ions ended in another filling than the crystal's. The outer ions' other fillings weren't searched, and one may lie lower."]}, "run_times": {"this_property": ["The learned potential PET-OMat, first guess at the structure, which DFT may not use (18 atoms): 9 s on 4 vCPUs (Intel Xeon).", "The learned potential PET-OMat, screening and relaxations of candidate slabs, 4 runs: from 64 s (at most 96 atoms, 1 face) to 4.7 min (at most 200 atoms, 3 faces) on 16 vCPUs (AMD EPYC), summing to 11 min.", "r²SCAN+U relaxation in a fixed cell, 8 runs (spin-polarised): from 3.4 min (18 atoms, 196 k-points, 5 steps) to 76 min (90 atoms, 15 k-points, cell with vacuum, 9 steps) on 16 vCPUs (AMD EPYC), summing to 3.9 h.", "r²SCAN+U relaxation in a fixed cell (108 atoms, 12 k-points, spin-polarised, cell with vacuum, 12 steps): 91 min on 32 vCPUs (AMD EPYC).", "r²SCAN+U single point, 3 runs (18 atoms, spin-polarised): from 34 s (196 k-points) to 1.8 min (220 k-points) on 4 vCPUs (AMD EPYC), summing to 3.6 min.", "r²SCAN+U single point, 7 runs (spin-polarised, cell with vacuum): from 75 s (36 atoms, 16 k-points) to 9.7 min (72 atoms, 20 k-points) on 16 vCPUs (AMD EPYC), summing to 28 min.", "r²SCAN+U single point, 2 runs (spin-polarised, cell with vacuum): 9.3 min (90 atoms, 28 k-points) and 14 min (108 atoms, 20 k-points) on 32 vCPUs (AMD EPYC).", "r²SCAN+U single point with band energies, 2 runs (spin-polarised, cell with vacuum): 26 min (90 atoms, 28 k-points, bands at 29 k-points) and 46 min (108 atoms, 20 k-points, bands at 20 k-points) on 32 vCPUs (Intel Xeon).", "r²SCAN+U single point with band energies, 2 runs (18 atoms, bands at 1 k-point, spin-polarised): 18 s (75 k-points) and 30 s (128 k-points) on 4 vCPUs (AMD EPYC).", "r²SCAN+U single point with band energies (54 atoms, 49 k-points, bands at 38 k-points, spin-polarised, cell with vacuum): 11 min on 16 vCPUs (AMD EPYC).", "HSE06 single point with band energies (18 atoms, 75 k-points, bands at 3 k-points, spin-polarised): 3.1 min on 16 vCPUs (AMD EPYC).", "HSE06 single point, with its SCF unconverged (72 atoms, 6 k-points, spin-polarised, cell with vacuum): 12 min on 16 vCPUs (AMD EPYC).", "HSE06 single point, unfinished (72 atoms, 6 k-points, spin-polarised, cell with vacuum): 20 h on 16 vCPUs (AMD EPYC).", "HSE06 single point, 2 runs (spin-polarised, cell with vacuum): 58 min (36 atoms, 16 k-points) and 72 min (54 atoms, 8 k-points) on 16 vCPUs (AMD EPYC).", "Together these used 535 vCPU-hours.", "These runs were for 3 cuts of its faces together."]}}